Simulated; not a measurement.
{"formula": "C8H10N4O2", "space_group": "P2_1/c", "property": "effective masses", "method": {"name": "r²SCAN+rVV10 without spin–orbit coupling or phonons, as the bare bands' conductivity masses, averaged over each edge's carriers at 300 K", "program": "The DFT code and BoltzTraP2 26.3.1"}, "notes": ["A carrier's mass is the harmonic mean over directions.", "The distance to the next band is the least at one k-point, among the states within 0.1 eV of the edge.", "Values are capped at 50 mₑ. A heavier mass is only rough, and the interpolation's noise can make it far too light.", "Coordinates of k are in the reciprocal axes of the conventional cell.", "The remaining notes are on the crystal's structure and ground state.", "In a crystal of molecules, the gap in r²SCAN+rVV10 was typically 35 to 45% narrower than by G₀W₀ in our tests."], "caution": "Some of these results are doubtful; see the notes after them.", "values": {"electron_mass_mₑ": 2.0, "electron_masses_by_direction_mₑ": {"along a": 0.96, "along b": 2.2, "normal to the ab plane": "over 50"}, "electron_density_of_states_mass_mₑ": 5.1, "effective_density_of_conduction_states_at_300_K_per_cm3": 2.9e+20, "conduction_bottom_at": "near k = (0.5, 0.45, −0.01)", "distance_to_the_next_conduction_band_eV": 0.0, "hole_mass_mₑ": 4.6, "hole_masses_by_direction_mₑ": {"at 4° from a": 3.2, "along b": 3.3, "at 4° from the normal to the ab plane": 32}, "hole_density_of_states_mass_mₑ": 8.0, "effective_density_of_valence_states_at_300_K_per_cm3": 5.7e+20, "valence_top_at": "near k = (0, 0.43, 0)", "distance_to_the_next_valence_band_eV": 0.0}, "structure": {"cell": {"a": 8.345, "b": 4.943, "c": 10.39, "beta": 109.51}, "sites": [["C", "4e", 0.0158, 0.1645, 0.3969], ["C", "4e", 0.1188, 0.7013, 0.0552], ["C", "4e", 0.1367, 0.5379, 0.9513], ["C", "4e", 0.2789, 0.5787, 0.8992], ["H", "4e", 0.0244, 0.2933, 0.315], ["H", "4e", 0.2103, 0.6415, 0.6003], ["H", "4e", 0.2799, 0.194, 0.8313], ["H", "4e", 0.423, 0.0932, 0.2999], ["H", "4e", 0.4305, 0.0458, 0.0681], ["O", "4e", 0.495, 0.6849, 0.3729], ["N", "4e", 0.3121, 0.1128, 0.3186], ["N", "4e", 0.3611, 0.6932, 0.4283]], "relaxed_in": "r²SCAN+rVV10", "starting_structure": "a measured one from the Crystallography Open Database"}, "ground_state": {"method": "r²SCAN+rVV10", "program": "dft", "energy_above_hull_meV_per_atom": 283, "magnetic_order": "none"}, "notes_on_the_results": {"notes": ["Electrons, whose edge lies at a point near k = (0.5, 0.45, −0.01): 0.96 mₑ along a, 2.20 along b and 51 normal to the ab plane, with a harmonic mean of 1.98. Their density-of-states mass, with all bands and valleys, is 5.06 mₑ. At the edge's own wavevector, the next band lies 0.03 eV higher. Among the states within 0.1 eV of the edge, that vertical distance falls to zero.", "The remaining notes are on the crystal's structure and ground state.", "Its volume ends 6% smaller than in the measured structure from which it began. The calculation leaves out thermal and zero-point expansion."], "on_the_method": {"known_error": "We have no test on crystals of molecules or on bands as narrow as its holes', whose masses depend strongly on the functional, and whose real carriers often hop as small polarons."}}, "run_times": {"this_property": ["r²SCAN+rVV10 single point with band energies, 7 runs (48 atoms, 32 k-points): from 6 s (bands at 2 k-points) to 37 s (bands at 282 k-points) on 16 vCPUs, summing to 2.4 min.", "BoltzTraP2, band interpolation and Boltzmann transport (48 atoms, 6 bands, 575 irreducible k-points): 26 s on 4 vCPUs (Intel Xeon).", "Together these used 40 vCPU-minutes."]}}